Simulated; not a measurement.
{"material": "amorphous Hf₆₅Si₃₀Zr₅ oxide", "family": "amorphous high-κ oxides", "design": {"base": "Hf", "second": "Zr", "second_percent": 5, "third": "Si", "third_percent": 30, "fourth": null, "fourth_percent": 0, "nitrogen": 0}, "nominal_atomic_percent": {"Hf": 21.67, "O": 66.67, "Si": 10.0, "Zr": 1.67}, "method": "One cell of this glass, which learned potentials quenched from the melt and DFT then relaxed. One cell's values scatter about the glass's. Springs kept the hot anions from pairing. So fast a quench leaves more disorder than a real glass has, and the composition may really crystallise or unmix. VASP then calculated the cells in r²SCAN+rVV10 at one k-point, without spin. A cell counts as relaxed if no force is over 0.15 eV/Å. A learned potential proposes how the ions follow a strain or a field, and directions in which it slides are pinned. That can leave one cell's modulus a fifth too high. The moduli are Voigt's averages, an upper bound. Neighbours are counted within 1.32 times the cation's usual distance to its three nearest anions, and their means are over the cations. The mean bond length averages each kind of bond's median. The formation energy is from the elements' crystals and molecules, whose runs had their own cutoff and k-meshes, with no correction. The electrons' responses are plain r²SCAN's. The spectrum is of independent electrons on a finer mesh, with the empty bands raised by HSE06's shift. Tauc's line is fitted where α is 30,000 to 200,000 per cm, and no gap is given where it ends well below the cells' lowest transitions. The index is at 633 nm, from ε∞ in a finite field, with that spectrum's dispersion.", "check_against_measurements": {"summary": "Against measurements on dense films and bulk glasses of oxides and oxynitrides, this method's mean error, and its root-mean-square error in a change, were: density 1% low and 5% (45 cases); Young's modulus 18% low and 21% (29 cases); index 1% high and 3% (34 cases); dielectric constant κ 3% low and 37% (76 cases); Tauc gap 13% low and 23% (31 cases, and 1 with no value). Over amorphous materials of all sorts, they were 1% high and 2% for 50 bond lengths, and 1% high and 13% for 53 coordination numbers. No formation energy or thermal conductivity was compared.", "properties": {"density": {"bar": "met", "least_change_taken_as_resolved": "12%"}, "Young's modulus": {"bar": "missed, with an error in a change of 21% (23% among films), against a bar of 11% and 64% for predicting no change", "least_change_taken_as_resolved": "26%"}, "refractive index": {"bar": "missed, with an error in a change of 4.1% among films, against a bar of 3.5% and 19% for predicting no change", "least_change_taken_as_resolved": "7%"}, "dielectric constant κ": {"bar": "missed, with an error in a change of 37% (45% among films), against a bar of 15% and 90% for predicting no change", "least_change_taken_as_resolved": "57%"}, "Tauc gap": {"bar": "missed, with an error in a change of 23%, against a bar of 9% and 39% for predicting no change", "least_change_taken_as_resolved": "26%"}, "mean bond length": {"bar": "missed, with an error in a change of 2.7% among films, against a bar of 2% and 22% for predicting no change", "least_change_taken_as_resolved": "4%"}, "mean coordination number": {"bar": "missed, with an error in a change of 13% (15% among films), against a bar of 10% and 69% for predicting no change", "least_change_taken_as_resolved": "17%"}}}, "atoms_in_the_cell": {"Hf": 21, "O": 66, "Si": 10, "Zr": 2}, "density_g_per_cm3": 6.865, "youngs_modulus_gpa": 121.707, "mean_coordination": 5.455, "mean_bond_length_angstrom": 2.013, "formation_energy_ev_per_atom": -3.468, "bulk_modulus_gpa": 93.748, "shear_modulus_gpa": 47.407, "failures": [], "structure_from_the_learned_potential": {"cubic_cell_side_angstrom": 10.874, "positions_angstrom": {"Hf": [[3.6, 10.219, 3.961], [0.435, 6.743, 4.69], [4.747, 7.278, 2.796], [4.332, 4.775, 7.9], [4.748, 2.426, 5.764], [5.575, 10.343, 8.041], [7.384, 0.03, 5.024], [8.576, 3.259, 1.01], [5.541, 4.592, 0.255], [0.007, 10.447, 5.109], [4.238, 9.97, 0.825], [2.889, 4.198, 3.234], [1.873, 7.25, 1.234], [4.384, 7.649, 9.269], [2.199, 10.654, 7.301], [5.672, 1.671, 2.567], [1.439, 3.282, 5.865], [2.407, 3.827, 0.23], [9.799, 9.279, 0.102], [6.063, 7.805, 5.835], [7.636, 9.237, 2.332]], "O": [[8.849, 5.569, 8.358], [10.661, 8.64, 4.502], [3.054, 2.635, 4.561], [9.041, 10.273, 6.321], [3.04, 6.223, 2.729], [0.539, 8.24, 0.172], [4.032, 3.833, 9.766], [1.552, 3.623, 2.039], [4.062, 0.63, 7.266], [1.913, 7.438, 5.783], [6.572, 3.124, 1.363], [0.284, 0.159, 0.539], [9.564, 5.004, 1.258], [4.795, 9.632, 9.763], [9.614, 9.872, 9.099], [3.236, 3.332, 7.016], [1.923, 5.673, 0.103], [0.828, 0.216, 3.275], [3.999, 0.548, 2.357], [8.367, 3.312, 3.217], [5.718, 8.883, 1.909], [7.29, 3.429, 8.316], [9.074, 7.949, 7.521], [9.157, 1.884, 7.451], [4.045, 3.723, 1.514], [0.223, 6.678, 2.58], [8.35, 1.411, 0.185], [1.181, 2.388, 10.344], [10.082, 1.972, 2.182], [10.789, 3.076, 4.571], [0.969, 1.326, 6.57], [10.151, 6.034, 6.076], [7.525, 4.615, 10.544], [4.415, 6.638, 6.458], [9.564, 3.411, 9.779], [7.457, 8.932, 4.279], [9.271, 0.967, 4.457], [7.718, 9.749, 0.221], [3.064, 8.95, 2.411], [3.581, 7.928, 0.241], [2.172, 10.301, 5.322], [4.616, 8.605, 4.533], [5.846, 8.241, 7.955], [8.683, 6.011, 3.533], [5.81, 0.592, 0.637], [6.734, 1.59, 6.39], [5.687, 3.235, 4.004], [7.525, 6.359, 6.137], [9.552, 10.136, 2.047], [2.896, 6.364, 8.27], [6.313, 9.811, 6.276], [7.161, 0.343, 2.953], [5.188, 0.666, 4.556], [2.886, 0.328, 0.008], [8.871, 7.701, 1.439], [5.866, 6.361, 4.188], [5.571, 4.132, 6.46], [0.392, 9.544, 7.057], [8.216, 3.699, 5.818], [3.192, 8.776, 7.68], [1.714, 4.991, 4.742], [1.109, 0.411, 8.941], [5.602, 6.092, 1.446], [5.354, 5.916, 9.404], [6.907, 0.44, 9.064], [0.612, 3.807, 7.6]], "Si": [[1.472, 0.791, 10.458], [2.988, 7.312, 6.906], [8.913, 6.436, 7.002], [9.706, 9.422, 7.554], [7.198, 0.377, 10.649], [10.662, 0.442, 2.107], [9.615, 2.422, 3.766], [9.504, 6.317, 2.16], [7.827, 2.659, 6.985], [8.341, 4.31, 9.188]], "Zr": [[10.79, 2.264, 8.442], [7.234, 4.8, 4.476]]}}, "structure_relaxed_by_dft": {"cubic_cell_side_angstrom": 10.841, "positions_angstrom": {"Hf": [[3.57, 10.205, 3.939], [0.453, 6.698, 4.66], [4.72, 7.275, 2.797], [4.319, 4.759, 7.874], [4.702, 2.395, 5.761], [5.565, 10.329, 8.011], [7.36, 0.03, 4.999], [8.555, 3.242, 1.005], [5.526, 4.579, 0.246], [0.013, 10.416, 5.095], [4.234, 9.94, 0.81], [2.97, 4.164, 3.256], [1.88, 7.229, 1.235], [4.381, 7.629, 9.234], [2.191, 10.615, 7.282], [5.642, 1.675, 2.535], [1.417, 3.261, 5.848], [2.408, 3.804, 0.253], [9.772, 9.244, 0.105], [6.056, 7.797, 5.821], [7.619, 9.2, 2.328]], "O": [[8.826, 5.552, 8.326], [10.642, 8.598, 4.484], [3.006, 2.567, 4.566], [9.013, 10.245, 6.296], [3.03, 6.2, 2.734], [0.555, 8.22, 0.161], [4.021, 3.806, 9.742], [1.595, 3.61, 2.076], [4.046, 0.647, 7.226], [1.922, 7.423, 5.744], [6.557, 3.1, 1.324], [0.289, 0.156, 0.54], [9.564, 4.973, 1.251], [4.791, 9.611, 9.724], [9.579, 9.875, 9.076], [3.217, 3.311, 7.007], [1.965, 5.659, 0.095], [0.841, 0.224, 3.269], [3.975, 0.55, 2.332], [8.291, 3.285, 3.204], [5.693, 8.875, 1.915], [7.24, 3.428, 8.306], [9.042, 7.931, 7.499], [9.105, 1.868, 7.43], [4.061, 3.677, 1.507], [0.234, 6.655, 2.56], [8.362, 1.382, 0.196], [1.163, 2.388, 10.331], [10.058, 1.981, 2.181], [10.718, 3.126, 4.565], [0.938, 1.306, 6.529], [10.138, 6.008, 6.052], [7.51, 4.638, 10.528], [4.416, 6.616, 6.454], [9.521, 3.394, 9.752], [7.442, 8.893, 4.273], [9.244, 0.973, 4.444], [7.687, 9.703, 0.222], [3.041, 8.912, 2.407], [3.59, 7.913, 0.244], [2.161, 10.26, 5.314], [4.6, 8.603, 4.528], [5.851, 8.225, 7.937], [8.65, 5.987, 3.516], [5.795, 0.594, 0.623], [6.692, 1.586, 6.367], [5.571, 3.266, 3.956], [7.504, 6.337, 6.111], [9.525, 10.106, 2.051], [2.878, 6.333, 8.243], [6.283, 9.792, 6.25], [7.145, 0.342, 2.936], [5.172, 0.669, 4.525], [2.89, 0.343, 10.837], [8.855, 7.671, 1.427], [5.832, 6.35, 4.185], [5.547, 4.108, 6.422], [0.397, 9.506, 7.044], [8.174, 3.687, 5.798], [3.19, 8.752, 7.663], [1.759, 4.965, 4.744], [1.108, 0.411, 8.91], [5.576, 6.073, 1.453], [5.339, 5.89, 9.366], [6.902, 0.458, 9.026], [0.592, 3.787, 7.588]], "Si": [[1.469, 0.794, 10.426], [2.976, 7.286, 6.884], [8.895, 6.418, 6.971], [9.676, 9.401, 7.537], [7.191, 0.373, 10.612], [10.632, 0.448, 2.102], [9.566, 2.435, 3.759], [9.483, 6.288, 2.148], [7.781, 2.655, 6.971], [8.306, 4.311, 9.169]], "Zr": [[10.734, 2.245, 8.426], [7.18, 4.785, 4.461]]}}, "run_times": ["melt and quench on the learned potential PET-MAD-S 1.6 (with VASP's single points, to correct its pressure), 6 runs (99 to 102 atoms): 4,678 to 14,401 s each on 4 vCPUs (AMD EPYC, Intel Xeon).", "r²SCAN+rVV10 relaxation in VASP, 6 runs (99 to 102 atoms): 303 to 922 s each on 16 vCPUs (AMD EPYC).", "r²SCAN response to a field in VASP, 4 runs (99 to 102 atoms): 1,074 to 2,353 s each on 16 vCPUs (AMD EPYC, Intel Xeon).", "r²SCAN+rVV10 force constants in VASP, 4 runs (99 to 102 atoms): 677 to 949 s each on 16 vCPUs (AMD EPYC, Intel Xeon).", "r²SCAN+rVV10 elastic constants in VASP, 6 runs (99 to 102 atoms): 708 to 2,292 s each on 16 vCPUs (AMD EPYC, Intel Xeon).", "HSE06 levels in VASP, 4 runs (99 to 102 atoms): 202 to 270 s each on 16 vCPUs (AMD EPYC).", "r²SCAN optical spectrum in VASP, 4 runs (99 to 102 atoms): 553 to 945 s each on 16 vCPUs (AMD EPYC, Intel Xeon)."]}